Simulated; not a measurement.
{"property": "formation energy and charge levels of a defect in a 2D semiconductor or insulator", "host": "monolayer GeSe (puckered)", "formula": "GeSe", "defect": "Zr on a site of Ge", "symbol": "Zr_Ge", "series": ["Atoms on a site of Ge, in monolayer GeSe, with what is put in changing", "Monolayers with Zr on the site of a cation, with the host changing"], "method": "Plane-wave PAW DFT in our DFT code, on a free-standing monolayer that repeats only in its plane, with no symmetry and no vibrations. r²SCAN+rVV10 made 102 rough relaxations in a cell of 48 sites at one k-point, from different sites, remade bonds, random moves and net spins, and from the lowest neutral shapes among 120 relaxations in a learned potential. The search had no starts from the learned potential PET-MAD. In 3,051 other cases its starts gave a neutral form over 0.1 eV (4% of a typical gap) below the other first starts' in 1.0%, and such a form of another defect in 2.4%. That test covered only neutral states. r²SCAN+rVV10 relaxed the lowest few at each charge in the main cell of 100 sites at Γ, and HSE06, which has no dispersion here, relaxed the lowest few of those, and each charge's shape at the next. r²SCAN+rVV10 also tried HSE06's lowest. rev-vdW-DF2 relaxed only r²SCAN+rVV10's lowest, or failing that HSE06's. Each of these three functionals has its own lattice, which is held. Forces were brought under 0.025 eV/Å. The charges from −2 to +2 were tried. The screened hybrid is a single point on HSE06's structure. It is r²SCAN with a share of exact exchange that follows the sheet's calculated screening, from 8% at short range to 100% at long range. Spin–orbit coupling is only in the values that name it, which are single points with any moment along the normal. Each listed charge's lowest state in the main cell was tested by our DFT code's search for lower electronic states. A charged cell is corrected to a lone defect by our own form of the dielectric-slab correction (after Komsa and others, Phys. Rev. X 4, 031044), with r²SCAN+rVV10's static polarisabilities and the far atoms' potentials.", "lab_check_and_known_error": "This kind missed its lab check for levels, sites and ionisation energies, and passed it for the type of doping. The levels were measured by tunnelling in Mo and W dichalcogenides on substrates, while these sheets are free, and are themselves uncertain by 0.1 to 0.35 eV. With spin–orbit shifts added, HSE06's one-electron levels missed 21 measured depths by 0.30 eV on average (14% of the gap, against a mark of 10%), mostly by being shallower, and ordered 87% of clearly different pairs rightly. Its charge transition levels missed 12 by 0.29 eV (15%), the screened hybrid's by 0.27 (14%), and both ordered only 55% rightly. HSE06 had the measured type of doping in 24 of 26 cases, and the site, shape or spin in 10 of 14, some of them measured on thicker crystals, and two hosts' ionisation energies missed by 3% on average. Before doubtful measurements were set aside those were 25 of 29, 10 of 15 and, for three hosts, 6%. No formation energy was checked against a measurement. In r²SCAN+rVV10, and mostly in Mo and W dichalcogenides, a cell about twice as large moved formation energies and levels by 0.02 eV on average (under 1% of the mean energy or gap), though a shallow carrier's can move by 0.2. In that functional VASP repeated 49 formation energies to 0.02 eV on average (0.7% of their mean size), and 99 levels to under 0.01 eV (0.3% of the gap). In 59 cases from across this kind, a search with three times the starts found an HSE06 state that was over 0.1 eV lower (4% of a typical gap) at 10 of 195 charges, by up to 0.85 eV, though at none in a Mo or W dichalcogenide.", "definitions": "A defect counts as named while its guests stay near their sites and no other atom leaves its own by most of a bond. Other defects of the same atoms, such as swaps, weren't searched in full. Charge transition levels are thermodynamic, between the lowest shapes and spins found at each charge, and include the weakly screened energy of charging a sheet in vacuum. Of the band gaps, only the screened hybrid's and G₀W₀'s have that energy too, so a level just beyond another method's edge (a negative depth) can be inside a free sheet's gap. The screened hybrid's depths can be a few tenths of an eV too large, as its gap is mostly wider than G₀W₀'s and lacks spin–orbit coupling. A substrate or a dielectric would narrow the gap, and make donors and acceptors shallower. A carrier spreads over the cell if its mean weight on the outer half of the atoms is over 60% of that on all. A charge that is only such a carrier isn't counted, and a method that doesn't hold a charge has no value for its levels. A defect that is positive at mid-gap acts as a donor, and one that is negative as an acceptor, while a neutral one may still be a deep trap. There two charges are given where a level lies within 0.1 eV, and a neutral defect's spread carrier counts as given up. The screening length is 2π times the in-plane polarisability. One-electron levels are Kohn–Sham eigenvalues above that method's valence band, aligned by the far atoms with no charge correction. They're among the ten bands on either side of the last filled one, less those that spread over the cell. Without spin or spin–orbit coupling each holds two electrons. HSE06's solid reservoirs have r²SCAN+rVV10's cells, which are scaled to its own minimum unless they hold layers, chains or molecules. In a limit that is rich in one of the host's elements, the monolayer sets the other's, and no further compound is considered. A method in which the monolayer is unstable against its elements has no such limits. Heights count from the bent sheet, and nearest atoms are in Å from the defect's middle, with z along the normal. Moments are Hirshfeld's. A small v is a vacancy.", "notes": ["Zr_Ge(+2) fits the model of its charge poorly, so its correction is less sure.", "Zr_Ge(+2) ended with another shape in rev-vdW-DF2 than it started with.", "At the charge -1 the atoms ended as another defect than HSE06's, or didn't settle, in rev-vdW-DF2, so those values are left out.", "At the charge -2 the atoms ended as another defect than HSE06's, or didn't settle, in rev-vdW-DF2, so those values are left out.", "In HSE06 the charge -2 is stable over less than 0.15 eV, which is within the method's error."], "host_values": {"lattice_constants_Å": {"HSE06": [3.798, 4.605], "r²SCAN+rVV10": [3.765, 4.633], "rev-vdW-DF2": [3.96, 4.285]}, "bonds_in_HSE06_Å": {"Ge–Se": [2.52, 2.57]}, "band_gap_eV": {"HSE06": 1.91, "screened hybrid": 2.65, "r²SCAN+rVV10": 1.61, "rev-vdW-DF2": 1.19, "r²SCAN+rVV10 with spin–orbit coupling": 1.57, "G₀W₀ from r²SCAN, on HSE06's structure": 2.65}, "valence_band_from_the_vacuum_eV": {"HSE06": -5.12, "screened hybrid": -5.51, "r²SCAN+rVV10": -4.99, "rev-vdW-DF2": -4.71, "r²SCAN+rVV10 with spin–orbit coupling": -4.97}, "static_screening_length_in_r²SCAN+rVV10_Å": 46.0, "carriers_trapped_by_the_perfect_sheet": {"about": "In the same cells and methods, the sheet with no defect was searched for a pair of holes or of electrons that traps itself, from joined atoms and broken bonds, and in HSE06 for a single carrier, from a few distortions. A positive depth means that they are lower trapped than in the band, and a negative one that the state is metastable. No barrier to trapping was calculated, and none of this was checked against a measurement.", "states": [{"carriers": "an electron", "structure_in_HSE06": "No bond is made or broken. The largest moment is 0.23 μB, on Ge.", "transition": "(0/-1)", "below_the_conduction_band_eV": {"HSE06": -0.34, "screened hybrid": 0.04}}, {"carriers": "two electrons", "structure_in_HSE06": "Of the host's atoms, these have drawn together: Ge–Ge from 3.94 to 2.61 Å, Ge–Se from 3.45 to 2.61 Å and Ge–Se from 3.45 to 2.74 Å. Of the host's atoms, these have drawn apart: Ge–Se from 2.57 to 3.12 Å, Ge–Se from 2.57 to 3.16 Å and Ge–Se from 2.57 to 3.47 Å. The sheet bends by 0.3 Å across the cell.", "transition": "(0/-2)", "below_the_conduction_band_eV": {"HSE06": -0.17, "screened hybrid": 0.22, "r²SCAN+rVV10": -0.33}}]}, "formation_energy_eV_per_formula_unit": {"HSE06": -0.36, "r²SCAN+rVV10": -0.17, "rev-vdW-DF2": -0.29}}, "formation_energy_when_neutral_eV": {"caution": "Some of these results are doubtful; see the notes after them.", "from hcp Zr and diamond-structure Ge": {"HSE06": -1.79, "r²SCAN+rVV10": -1.7, "rev-vdW-DF2": -1.38}, "on the two limits": "They are lower bounds, since a guest's own compounds with the host's elements may form first, which can raise them by several eV.", "Ge-rich, with Zr from hcp Zr": {"HSE06": -1.79, "r²SCAN+rVV10": -1.7, "rev-vdW-DF2": -1.38}, "Se-rich, with Zr from hcp Zr": {"HSE06": -2.15, "r²SCAN+rVV10": -1.87, "rev-vdW-DF2": -1.67}, "notes_on_the_results": {"caution": ["At the charge 0 the same atoms were 0.4 eV lower as another defect, in HSE06, which isn't counted."]}}, "charge_with_the_Fermi_level_at_mid_gap": {"HSE06": "0", "screened hybrid": "0", "r²SCAN+rVV10": "0"}, "charges_stable_within_the_gap": {"HSE06": [2, 0, -1, -2], "screened hybrid": [2, 0, -1, -2]}, "charge_transition_levels": [{"transition": "(+2/+1)", "from_the_vacuum_eV": {"HSE06": -4.83, "screened hybrid": -4.96, "r²SCAN+rVV10": -4.99, "rev-vdW-DF2": -4.56, "r²SCAN+rVV10 with spin–orbit coupling": -5.0}, "above_the_valence_band_eV": {"HSE06": 0.29, "screened hybrid": 0.56, "r²SCAN+rVV10": 0.0, "rev-vdW-DF2": 0.15, "r²SCAN+rVV10 with spin–orbit coupling": -0.03}, "below_the_conduction_band_eV": {"HSE06": 1.62, "screened hybrid": 2.1, "r²SCAN+rVV10": 1.61, "rev-vdW-DF2": 1.04, "r²SCAN+rVV10 with spin–orbit coupling": 1.59}, "notes_on_the_results": {"caution": ["In HSE06 the charge +1 is never the lowest (negative U)."]}}, {"transition": "(+1/0)", "caution": "Some of these results are doubtful; see the notes after them.", "from_the_vacuum_eV": {"HSE06": -4.92, "screened hybrid": -4.96, "r²SCAN+rVV10": -4.95, "rev-vdW-DF2": -4.79, "r²SCAN+rVV10 with spin–orbit coupling": -4.95}, "above_the_valence_band_eV": {"HSE06": 0.19, "screened hybrid": 0.56, "r²SCAN+rVV10": 0.03, "rev-vdW-DF2": -0.08, "r²SCAN+rVV10 with spin–orbit coupling": 0.02}, "below_the_conduction_band_eV": {"HSE06": 1.71, "screened hybrid": 2.1, "r²SCAN+rVV10": 1.57, "rev-vdW-DF2": 1.27, "r²SCAN+rVV10 with spin–orbit coupling": 1.55}, "notes_on_the_results": {"caution": ["At the charge 0 the same atoms were 0.4 eV lower as another defect, in HSE06, which isn't counted. In HSE06 the charge +1 is never the lowest (negative U)."]}}, {"transition": "(0/-1)", "caution": "Some of these results are doubtful; see the notes after them.", "from_the_vacuum_eV": {"HSE06": -3.73, "screened hybrid": -3.79, "r²SCAN+rVV10": -3.82, "r²SCAN+rVV10 with spin–orbit coupling": -3.82}, "above_the_valence_band_eV": {"HSE06": 1.39, "screened hybrid": 1.72, "r²SCAN+rVV10": 1.17, "r²SCAN+rVV10 with spin–orbit coupling": 1.15}, "below_the_conduction_band_eV": {"HSE06": 0.52, "screened hybrid": 0.93, "r²SCAN+rVV10": 0.44, "r²SCAN+rVV10 with spin–orbit coupling": 0.42}, "notes_on_the_results": {"caution": ["At the charge 0 the same atoms were 0.4 eV lower as another defect, in HSE06, which isn't counted."]}}, {"transition": "(-1/-2)", "caution": "Some of these results are doubtful; see the notes after them.", "from_the_vacuum_eV": {"HSE06": -3.33, "screened hybrid": -3.37, "r²SCAN+rVV10": -3.36, "r²SCAN+rVV10 with spin–orbit coupling": -3.36}, "above_the_valence_band_eV": {"HSE06": 1.79, "screened hybrid": 2.15, "r²SCAN+rVV10": 1.63, "r²SCAN+rVV10 with spin–orbit coupling": 1.6}, "below_the_conduction_band_eV": {"HSE06": 0.12, "screened hybrid": 0.51, "r²SCAN+rVV10": -0.02, "r²SCAN+rVV10 with spin–orbit coupling": -0.04}, "notes_on_the_results": {"caution": ["At the charge -2 the same atoms were 0.5 eV lower as another defect, in HSE06, which isn't counted."]}}, {"transition": "(+2/0)", "caution": "Some of these results are doubtful; see the notes after them.", "from_the_vacuum_eV": {"HSE06": -4.88, "screened hybrid": -4.96, "r²SCAN+rVV10": -4.97, "rev-vdW-DF2": -4.68, "r²SCAN+rVV10 with spin–orbit coupling": -4.97}, "above_the_valence_band_eV": {"HSE06": 0.24, "screened hybrid": 0.56, "r²SCAN+rVV10": 0.02, "rev-vdW-DF2": 0.04, "r²SCAN+rVV10 with spin–orbit coupling": -0.01}, "below_the_conduction_band_eV": {"HSE06": 1.67, "screened hybrid": 2.1, "r²SCAN+rVV10": 1.59, "rev-vdW-DF2": 1.15, "r²SCAN+rVV10 with spin–orbit coupling": 1.57}, "notes_on_the_results": {"caution": ["At the charge 0 the same atoms were 0.4 eV lower as another defect, in HSE06, which isn't counted."]}}], "agreement_of_the_methods": "HSE06, r²SCAN+rVV10 and rev-vdW-DF2 agree on the sign of the formation energy from the elements, and span 0.41 eV, or 23% of the largest. HSE06, screened hybrid and r²SCAN+rVV10 agree on its charge at mid-gap. From the vacuum, the 4 functionals' (+2/+1) levels span 0.43 eV, or 23% of HSE06's gap. From the vacuum, the 4 functionals' (+1/0) levels span 0.17 eV, or 9% of HSE06's gap. From the vacuum, the 3 functionals' (0/-1) levels span 0.09 eV, or 5% of HSE06's gap. From the vacuum, the 3 functionals' (-1/-2) levels span 0.04 eV, or 2% of HSE06's gap. From the vacuum, the 4 functionals' (+2/0) levels span 0.29 eV, or 15% of HSE06's gap.", "states": [{"charge": 2, "method": "HSE06", "net_spin_μB": 0, "structure": "One Zr lies 0.45 Å inwards and 0.66 Å sideways from a site of Ge, with 5 Se at 2.49 and 2.69 (×4) Å and 2 Ge at 3.45 Å. Of the host's atoms, these have drawn apart: Ge–Se from 2.57 to 3.24 Å (×2). The sheet bends by 0.3 Å across the cell.", "Bader_charges_e": ["Zr +1.96"], "one_electron_levels_in_the_gap_eV": {"HSE06": ["1.59: empty, 52% on Ge, 27% on Se, 22% on Zr", "1.77: empty, 44% on Ge, 29% on Se, 26% on Zr"], "r²SCAN+rVV10 with spin–orbit coupling": ["1.15 (×2): empty", "1.36 (×2): empty"]}, "charge_correction_eV": 2.25, "nearest_atoms": ["Zr 0.00 0.00 0.61", "Se 1.82 -1.93 1.04", "Se -1.82 -1.93 1.04", "Se 0.00 0.07 -1.87", "Se -1.83 1.92 0.99", "Se 1.83 1.92 0.99", "Ge -2.06 1.74 -1.54", "Ge 2.06 1.75 -1.54", "Ge 0.00 3.75 1.11"]}, {"charge": 1, "method": "HSE06", "net_spin_μB": 1, "structure": "One Zr lies 0.47 Å inwards and 0.48 Å sideways from a site of Ge, with 5 Se at 2.47, 2.64, 2.67, 2.69 and 2.73 Å and 2 Ge at 3.40 and 3.50 Å. Of the host's atoms, these have drawn together: Ge–Ge from 3.94 to 2.69 Å. Of the host's atoms, these have drawn apart: Ge–Se from 2.57 to 3.22 Å, Ge–Se from 2.57 to 3.36 Å and Ge–Se from 2.57 to 3.37 Å. The sheet bends by 0.3 Å across the cell.", "largest_moments_μB": ["Ge 0.32", "Ge 0.27", "Se 0.09"], "Bader_charges_e": ["Zr +1.96"], "one_electron_levels_in_the_gap_eV": {"HSE06": ["0.15: up, filled, 55% on Ge, 44% on Se", "1.04: down, empty, 68% on Ge, 30% on Se"], "r²SCAN+rVV10 with spin–orbit coupling": ["0.12: filled", "0.69: empty", "1.25 (×2): empty", "1.46 (×2): empty"]}, "charge_correction_eV": 0.57, "nearest_atoms": ["Zr 0.00 0.00 0.81", "Se -1.89 -1.93 1.20", "Se 1.82 -1.90 1.26", "Se 0.00 0.01 -1.67", "Se -1.72 1.72 1.82", "Se 1.82 1.96 1.11", "Ge 1.93 1.69 -1.42", "Ge -2.39 2.13 -0.62", "Ge -0.04 3.69 1.51", "Ge 1.85 -2.66 -1.19", "Ge -1.97 -2.70 -1.24", "Ge -3.98 -0.46 1.37"], "next_states_found": [{"higher_by_eV": {"HSE06": 0.08}, "net_spin_μB": 1, "structure": "One Zr lies 0.44 Å inwards and 0.54 Å sideways from a site of Ge, with 5 Se at 2.53, 2.70 (×2) and 2.78 (×2) Å and 2 Ge at 3.50 Å. The sheet bends by 0.3 Å across the cell."}]}, {"charge": 0, "method": "HSE06", "net_spin_μB": 0, "structure": "One Se lies 0.95 Å outwards and 0.79 Å sideways from a site of Se, with 2 Ge at 2.56 and 2.60 Å and 1 Zr at 2.68 Å. From it, that site's other neighbours are 1 Ge at 3.30 Å. One Zr lies 0.67 Å inwards and 0.61 Å sideways from a site of Ge, with 5 Se at 2.57, 2.66, 2.68 and 2.75 (×2) Å and 2 Ge at 2.92 and 3.38 Å. Around a taken site of Se, Ge–Ge has closed from 3.94 to 3.39 Å. Those two sites are 3.44 Å apart. Of the host's atoms, these have drawn together: Ge–Ge from 3.94 to 2.62 Å. Of the host's atoms, these have drawn apart: Ge–Se from 2.57 to 3.17 Å and Ge–Se from 2.57 to 3.68 Å. The sheet bends by 0.3 Å across the cell.", "Bader_charges_e": ["Se -0.82", "Zr +1.93"], "one_electron_levels_in_the_gap_eV": {"HSE06": ["0.14: filled, 49% on Ge, 47% on Se", "1.84: empty, 49% on Ge, 33% on Se, 18% on Zr"], "r²SCAN+rVV10 with spin–orbit coupling": ["0.12 (×2): filled", "1.40 (×2): empty", "1.44 (×2): empty"]}, "nearest_atoms": ["Se -0.39 0.28 2.03", "Zr 1.12 -1.27 0.46", "Ge -0.97 0.56 -0.45", "Se 2.98 -3.20 1.08", "Se -0.60 -3.32 1.03", "Ge -2.38 2.50 0.61", "Ge 1.28 2.20 1.48", "Se 1.42 -1.72 -2.05", "Se 3.06 0.54 0.71", "Ge -2.70 -1.88 1.34", "Se 0.97 3.01 -0.93", "Ge 3.20 0.10 -1.83", "Se -2.66 -1.27 -1.10", "Ge 3.05 -3.94 -1.35", "Se -4.49 1.11 0.87", "Ge -0.74 -4.09 -1.39"], "next_states_found": [{"higher_by_eV": {"HSE06": 0.36}, "net_spin_μB": 0, "structure": "One Ge lies 0.87 Å inwards and 0.52 Å sideways from a site of Se, with 2 Se at 2.49 and 2.58 Å, 1 Ge at 2.60 Å and 1 Zr at 2.83 Å. One Ge lies 0.34 Å outwards and 1.33 Å sideways from a site of Ge, with 2 Se at 2.53 and 2.57 Å and 1 Ge at 2.71 Å. One Se lies 1.43 Å outwards and 1.38 Å sideways from a site of Se, with 2 Ge at 2.49 and 2.79 Å and 1 Zr at 2.60 Å. One Zr lies 0.36 Å inwards and 0.42 Å sideways from a site of Ge, with 5 Se at 2.60, 2.62, 2.67 and 2.75 (×2) Å and 2 Ge at 2.83 and 3.48 Å. A site of Ge is empty, and around it Se–Se is 3.97 Å, against 3.80 Å in the perfect sheet. Of the host's atoms, these have drawn together: Ge–Se from 3.45 to 2.52 Å and Ge–Se from 3.45 to 2.67 Å. Of the host's atoms, these have drawn apart: Ge–Se from 2.57 to 3.10 Å, Ge–Se from 2.57 to 3.59 Å and Ge–Se from 2.57 to 3.61 Å. The sheet bends by 0.5 Å across the cell."}]}, {"charge": -1, "method": "HSE06", "net_spin_μB": 1, "structure": "One Ge lies 0.83 Å inwards and 0.50 Å sideways from a site of Se, with 2 Se at 2.49 and 2.58 Å, 1 Ge at 2.59 Å and 1 Zr at 2.83 Å. One Ge lies 0.19 Å outwards and 1.08 Å sideways from a site of Ge, with 2 Se at 2.51 and 2.55 Å and 1 Ge at 2.79 Å. One Se lies 1.34 Å beyond the sheet's outer plane of atoms, with 2 Ge at 2.49 and 2.77 Å and 1 Zr at 2.62 Å. One Zr lies 0.38 Å inwards and 0.40 Å sideways from a site of Ge, with 5 Se at 2.62 (×2), 2.65, 2.73 and 2.76 Å and 2 Ge at 2.83 and 3.48 Å. A site of Ge is empty, and around it Se–Se is 3.94 Å, against 3.80 Å in the perfect sheet. Of the host's atoms, these have drawn together: Ge–Se from 3.45 to 2.72 Å. Of the host's atoms, these have drawn apart: Ge–Se from 2.57 to 3.55 Å. The sheet bends by 0.3 Å across the cell.", "largest_moments_μB": ["Ge 0.32", "Ge 0.30"], "Bader_charges_e": ["Ge +0.18", "Ge +0.56", "Se -0.88", "Zr +1.93"], "one_electron_levels_in_the_gap_eV": {"HSE06": ["0.11: up, filled, 48% on Ge, 48% on Se", "0.26: up, filled, 58% on Ge, 40% on Se", "0.13: down, filled, 48% on Ge, 47% on Se, 5% on Zr", "1.19: down, empty, 72% on Ge, 26% on Se"], "r²SCAN+rVV10 with spin–orbit coupling": ["0.14: filled", "0.17: filled", "0.23: filled", "0.86: empty"]}, "charge_correction_eV": 0.59, "nearest_atoms": ["Ge -0.96 0.10 0.57", "Ge 2.22 2.24 1.54", "Se -0.63 -0.89 2.83", "Zr 0.89 -2.00 1.01", "Se 1.32 2.71 -0.76", "Ge -2.46 2.03 1.44", "Se 2.93 -3.83 1.33", "Se 2.84 -0.21 1.23", "Se -2.58 -1.62 -0.47", "Se 1.16 -2.19 -1.59", "Se -0.74 -4.16 1.36", "Ge -2.64 -2.54 1.89", "Ge 4.95 2.65 1.14", "Se 3.08 5.33 1.10", "Se -2.61 2.83 -0.97", "Se -0.70 5.22 1.32", "Ge 2.98 -0.42 -1.28", "Ge 2.85 -4.28 -1.16", "Ge -0.63 4.43 -1.05", "Ge 2.94 4.60 -1.33", "Ge -4.53 -0.07 -0.90", "Se -4.60 0.63 1.49", "Ge -0.90 -4.57 -1.14", "Ge 5.04 -2.36 1.29"]}, {"charge": -2, "method": "HSE06", "net_spin_μB": 0, "structure": "One Ge lies 0.72 Å inwards and 0.47 Å sideways from a site of Se, with 2 Se at 2.50 and 2.60 Å, 1 Ge at 2.60 Å and 1 Zr at 2.83 Å. One Ge lies 0.22 Å outwards and 1.10 Å sideways from a site of Ge, with 2 Se at 2.56 and 2.58 Å and 1 Ge at 2.68 Å. One Se lies 1.40 Å beyond the sheet's outer plane of atoms, with 2 Ge at 2.50 and 2.73 Å and 1 Zr at 2.64 Å. One Zr lies 0.37 Å inwards and 0.37 Å sideways from a site of Ge, with 5 Se at 2.62 (×2), 2.64, 2.74 and 2.76 Å and 2 Ge at 2.83 and 3.44 Å. A site of Ge is empty, and around it Se–Se is 3.90 Å, against 3.80 Å in the perfect sheet. Of the host's atoms, these have drawn together: Ge–Se from 3.45 to 2.73 Å. Of the host's atoms, these have drawn apart: Ge–Se from 2.57 to 3.65 Å. The sheet bends by 0.5 Å across the cell.", "Bader_charges_e": ["Ge +0.20", "Ge +0.36", "Se -0.89", "Zr +1.93"], "one_electron_levels_in_the_gap_eV": {"HSE06": ["0.15: filled, 48% on Ge, 47% on Se, 5% on Zr", "0.63: filled, 73% on Ge, 25% on Se"], "r²SCAN+rVV10 with spin–orbit coupling": ["0.19 (×2): filled", "0.62 (×2): filled"]}, "charge_correction_eV": 2.35, "nearest_atoms": ["Ge -1.08 0.27 0.79", "Ge 2.07 2.32 1.70", "Se -0.78 -0.84 3.01", "Zr 0.71 -1.90 1.11", "Se 1.20 2.85 -0.65", "Ge -2.63 2.18 1.62", "Se 2.74 -3.76 1.37", "Se -2.70 -1.43 -0.32", "Se 2.65 -0.17 1.44", "Se 0.98 -2.00 -1.48", "Ge 4.69 2.86 1.47", "Se -0.93 -4.07 1.44", "Ge -2.78 -2.41 2.01", "Se 2.96 5.48 1.17", "Se -2.76 2.90 -0.82", "Se -0.85 5.36 1.38", "Ge 2.83 -0.26 -1.06", "Ge -0.76 4.49 -0.97", "Ge 2.66 -4.12 -1.12", "Ge -1.08 -4.40 -1.07", "Ge -4.68 0.09 -0.74", "Se -4.79 0.76 1.65", "Ge 4.83 -2.26 1.37", "Ge 2.83 4.70 -1.25"]}], "lowest_neutral_shapes_of_the_search": [{"method": "r²SCAN+rVV10, roughly, in the small cell", "above_the_lowest_eV": 0.0, "net_spin_μB": 0, "structure": "One Ge lies 1.09 Å inwards and 0.32 Å sideways from a site of Ge, with 2 Se at 2.56 Å, 1 Ge at 2.61 Å and 1 Zr at 2.92 Å. From it, that site's other neighbours are 1 Se at 3.67 Å. One Se lies 1.11 Å outwards and 0.79 Å sideways from a site of Se, with 2 Ge at 2.56 and 2.62 Å and 1 Zr at 2.68 Å. From it, that site's other neighbours are 1 Ge at 3.30 Å. One Zr lies 0.59 Å inwards and 0.63 Å sideways from a site of Ge, with 5 Se at 2.57, 2.68, 2.71 (×2) and 2.76 Å and 2 Ge at 2.92 and 3.39 Å. The sheet bends by 0.2 Å across the cell."}, {"method": "r²SCAN+rVV10, roughly, in the small cell", "above_the_lowest_eV": 0.34, "net_spin_μB": 0, "structure": "One Ge lies 0.21 Å outwards and 1.10 Å sideways from a site of Ge, with 2 Se at 2.57 Å and 1 Ge at 2.66 Å. From it, that site's other neighbours are 1 Se at 3.75 Å. One Zr lies 0.50 Å inwards and 0.38 Å sideways from a site of Ge, with 5 Se at 2.52, 2.59, 2.67 and 2.69 (×2) Å and 2 Ge at 3.38 and 3.43 Å. Those two sites are 4.63 Å apart, in one plane of atoms. Of the host's atoms, these have drawn apart: Ge–Se from 2.56 to 3.59 Å. The sheet bends by 0.2 Å across the cell."}, {"method": "r²SCAN+rVV10, roughly, in the small cell", "above_the_lowest_eV": 0.44, "net_spin_μB": 0, "structure": "One Se lies 1.32 Å outwards and 0.87 Å sideways from a site of Se, with 1 Ge at 2.49 Å and 1 Zr at 2.56 Å. From it, that site's other neighbours are 1 Ge at 4.22 Å. One Ge lies 0.73 Å inwards and 1.00 Å sideways from a site of Ge, with 2 Se at 2.61 and 2.63 Å and 1 Ge at 2.66 Å. One Zr lies 0.30 Å inwards and 0.61 Å sideways from a site of Ge, with 5 Se at 2.53, 2.56, 2.70, 2.72 and 2.78 Å and 1 Ge at 3.48 Å. The sheet bends by 0.3 Å across the cell."}, {"method": "r²SCAN+rVV10, roughly, in the small cell", "above_the_lowest_eV": 0.57, "net_spin_μB": 0, "structure": "One Zr lies 0.62 Å inwards and 0.91 Å sideways from a site of Ge, with 5 Se at 2.67, 2.71 (×2), 2.73 and 2.94 Å and 2 Ge at 2.78 and 3.46 Å. Of the host's atoms, these have drawn apart: Ge–Se from 2.52 to 3.41 Å. The sheet bends by 0.2 Å across the cell."}], "run_times": ["r²SCAN+rVV10 single point in our DFT code (48 atoms): 20 s on 4 vCPUs (AMD EPYC).", "r²SCAN+rVV10 rough relaxations of the search, up to eight in turn, in our DFT code, 19 runs (48 atoms): 167 to 4,365 s each on 4 vCPUs (AMD EPYC 9755).", "relaxations with a learned potential, and not DFT (48 atoms): 6 s on one shared H100.", "r²SCAN+rVV10 single point in our DFT code, 7 runs (100 atoms): 39 to 197 s each on 16 vCPUs (AMD EPYC, AMD EPYC 9755).", "r²SCAN+rVV10 relaxation in our DFT code, 13 runs (100 atoms): 231 to 798 s each on 16 vCPUs (AMD EPYC 9755).", "HSE06 single point in our DFT code (100 atoms): 10 s on one H200.", "HSE06 relaxation in our DFT code, 15 runs (100 atoms): 12 to 44 s each on one H100.", "HSE06 search for a lower electronic state in our DFT code, 6 runs (100 atoms): 35 to 52 s each on one H100.", "r²SCAN+rVV10 search for a lower electronic state in our DFT code, 5 runs (100 atoms): 317 to 578 s each on 16 vCPUs (AMD EPYC 9755, Intel Xeon 6975P-C).", "screened hybrid single point in our DFT code (100 atoms): 30 s on one H200.", "screened hybrid single point with a search for a lower electronic state in our DFT code, 5 runs (100 atoms): 47 to 103 s each on one H100.", "rev-vdW-DF2 single point in our DFT code (100 atoms): 35 s on 16 vCPUs (AMD EPYC).", "rev-vdW-DF2 relaxation with a search for a lower electronic state in our DFT code, 5 runs (100 atoms): 146 to 643 s each on 16 vCPUs (AMD EPYC 9755).", "r²SCAN+rVV10 spin–orbit single point in our DFT code (100 atoms): 13 s on one H200.", "r²SCAN+rVV10 spin–orbit single point with a search for a lower electronic state in our DFT code, 5 runs (100 atoms): 19 to 46 s each on one H100."]}